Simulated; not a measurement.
{"formula": "LaNi2In2", "space_group": "C2/m", "property": "electron–phonon coupling and superconductivity", "method": {"name": "Harmonic phonons and their coupling to the electrons by linear response in r²SCAN, without spin–orbit coupling, and then the isotropic Eliashberg equations, with an assumed μ* of 0.13, the conventional value (arXiv:cond-mat/9604124), which we take at the phonons' root mean square energy", "program": "dft", "known_error": "In our tests on 39 superconductors it gave 0.3 to 5.5 times the measured transition temperature, and typically 1.3 times, on 20 its λ was typically 1.5 times the value inferred from experiment, and a few metals that hardly superconduct, or don't, got transitions of up to 12 K."}, "notes": ["The mesh of phonons stands for a supercell 12 Å wide. The electrons' smearing of 0.4 eV, with which the phonons were calculated, can hide a weak charge-density wave. For the sums over the Fermi surface, the phonons and their coupling were interpolated onto a much denser mesh.", "The anisotropic transition temperature is from equations that let the gap vary over the Fermi surface, and follow the density of states away from the Fermi level.", "A transition temperature of zero means that none was found down to 0.1 K."], "caution": "Some of these results are doubtful; see the notes after them.", "structure": {"cell": {"a": 9.748, "b": 4.313, "c": 5.02, "beta": 103.21}, "sites": [["La", "2a", 0, 0, 0], ["Ni", "4i", 0.2585, 0, 0.8759], ["In", "4i", 0.3436, 0, 0.4134]], "relaxed_in": "r²SCAN", "starting_structure": "a calculated one from the Alexandria database"}, "values": {"electron_phonon_coupling_lambda": 0.35, "lambda_by_the_element_that_moves": {"La": 0.1, "Ni": 0.11, "In": 0.14}, "three_lowest_branches_share_of_lambda_percent": 32, "most_strongly_coupled_share_of_the_zone_that_gives_half_of_lambda_percent": 43, "superconducting_temperature_K": 0.0, "superconducting_temperature_at_other_mu_star_K": {"0.10": 0.21, "0.16": 0}, "superconducting_temperature_anisotropic_K": 0.1, "sommerfeld_coefficient_with_phonon_enhancement_mJ_per_K2_per_mol_of_formula_units": 8.7, "states_of_both_spins_at_fermi_level_per_eV_per_atom": 0.55, "plasma_energy_eV": 4.0, "root_mean_square_fermi_speed_1e6_m_per_s": 0.48, "coupling_weighted_logarithmic_mean_phonon_energy_meV": 11, "coupling_weighted_root_mean_square_phonon_energy_meV": 14, "lambda_times_mean_square_phonon_energy_meV2": 67, "phonon_energy_below_which_half_of_lambda_lies_meV": 11, "highest_phonon_energy_meV": 28}, "ground_state": {"method": "r²SCAN", "program": "dft", "energy_above_hull_meV_per_atom": 0, "magnetic_order": "none"}, "notes_on_the_results": {"notes": ["With an eighth of the points on the mesh for the Fermi surface, λ comes out within 1%. The full mesh's density of states is within 3% of the converged one. The phonons' own mesh wasn't refined. The phonons were calculated directly at none of the wavevectors that would double the primitive cell, so an instability there could be missed."]}, "run_times": {"this_property": ["r²SCAN single point, 2 runs (5 atoms): 4 s (96 k-points) and 26 s (960 k-points) on 4 vCPUs.", "r²SCAN relaxation (5 atoms, 360 k-points, 2 steps): 17 s on 4 vCPUs (Intel Xeon Platinum 8488C).", "r²SCAN DFPT electron–phonon coupling with its ground state, Boltzmann resistivity and Eliashberg equations (5 atoms, 405 k-points, 15-point q-mesh, 7,680-point fine k- and q-mesh): 2.2 h on 60 vCPUs (Intel Xeon).", "Together these used 131 vCPU-hours."]}}